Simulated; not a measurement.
{"formula": "Rb2Sn2SeS2", "space_group": "C2/m", "property": "Mössbauer parameters", "of": {"nucleus": "119Sn"}, "method": {"name": "r²SCAN+rVV10", "program": "dft", "known_error": "In our tests its isomer shifts missed 27 measured ones by 0.12 mm/s on average, and its splittings were typically a quarter off, and too large for tin(II)."}, "notes": ["The parameters are for atoms at rest. Velocities are for the γ ray of 23.87 keV. The splitting has the sign of eQVzz, for the excited level's tabulated quadrupole moment Q of −132 mb (Stone, IAEA, INDC(NDS)-0833, 2021).", "The isomer shift is against CaSnO₃ or SnO₂, from the density at the nucleus by a straight line that is fitted to the measured shifts of 27 sites. How well it ranks similar crystals hasn't been tested.", "Spin–orbit coupling is left out, which can move the gradients at and beside Sn. In our tests it moved some heavy elements' by next to nothing, and Bi's in Bi₂Se₃ by over half."], "caution": "The crystal's structure or ground state is in some doubt; see the notes after the results.", "structure": {"cell": {"a": 13.195, "b": 3.974, "c": 9.621, "beta": 121.62}, "sites": [["Rb", "4i", 0.4413, 0, 0.6679], ["Sn", "4i", 0.2351, 0, 0.127], ["Se", "2a", 0, 0, 0], ["S", "4i", 0.189, 0, 0.6648]], "relaxed_in": "r²SCAN+rVV10", "starting_structure": "a calculated one from the Alexandria database"}, "values": {"sites": {"Sn": {"isomer_shift_mm_per_s": 2.97, "quadrupole_splitting_mm_per_s": 0.66, "Vzz_1e21_V_per_m2": -7.71, "asymmetry": 0.43, "Vzz_axis": "along c"}}}, "ground_state": {"method": "r²SCAN+rVV10", "program": "dft", "energy_above_hull_meV_per_atom": 52, "magnetic_order": "none"}, "notes_on_the_results": {"notes": ["By Löwdin's projections, Sn's valence shell holds 1.66 s and 1.97 p electrons, of which the p orbital along the axis of Vzz holds 0.74 electrons, and the two across it 0.61 each on average. These counts move charge from anions to cations, so they compare only between sites with like neighbours, and to about 0.03 electron. In our tests an imbalance of under 0.2 electron followed the gradient poorly. In a few test crystals an s electron was worth about +3.6 mm/s of shift, and a p electron −0.4.", "The remaining notes are on the crystal's structure and ground state.", "At its size, the gap in r²SCAN+rVV10 is typically 20 to 40% too narrow, by our tests, and can be under half the real one."]}, "run_times": {"this_property": ["r²SCAN+rVV10 single point with electric field gradients (7 atoms, 200 k-points): 36 s on 4 vCPUs (Intel Xeon).", "r²SCAN+rVV10 single point (7 atoms, 200 k-points): 27 s on 4 vCPUs (Intel Xeon).", "Together these used 4.2 vCPU-minutes."]}}